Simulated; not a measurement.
{"formula": "La5In4Ge", "space_group": "P4/mmm", "property": "electric field gradients and quadrupole couplings", "method": {"name": "r²SCAN", "program": "dft", "known_error": "In our tests on 74 crystals, 83 quadrupole couplings of various elements lay typically 10% from the measured ones, and within 25% four times in five, though small ones can be far off."}, "notes": ["The gradients are for atoms at rest. Vzz is the tensor's principal value of largest size. A coupling is the size of eQVzz/h, for the isotope's tabulated quadrupole moment Q (Stone, IAEA, INDC(NDS)-0833, 2021). A site's number counts its element's sites in the structure's order.", "Spin–orbit coupling is left out, which can move the gradients at and beside In. In our tests it moved some heavy elements' by next to nothing, and Bi's in Bi₂Se₃ by over half.", "At La1, La2, La3 and Ge, a coarser mesh of k-points may change the gradient by up to a quarter, or by 0.04 × 10²¹ V/m² where it is small."], "caution": "Some of these results are doubtful; see the notes after them.", "structure": {"cell": {"a": 3.982, "c": 18.873}, "sites": [["La", "1a", 0, 0, 0], ["La", "2g", 0, 0, 0.2074], ["La", "2g", 0, 0, 0.4178], ["In", "2h", 0.5, 0.5, 0.1034], ["In", "2h", 0.5, 0.5, 0.3099], ["Ge", "1d", 0.5, 0.5, 0.5]], "relaxed_in": "r²SCAN", "starting_structure": "a calculated one from the Alexandria database"}, "values": {"sites": {"La1": {"Vzz_1e21_V_per_m2": 1.06, "asymmetry": 0.0, "isotope": "139La", "quadrupole_coupling_size_MHz": 5.27, "highest_NQR_line_MHz": 1.13}, "La2": {"Vzz_1e21_V_per_m2": 0.17, "asymmetry": 0.0, "isotope": "139La", "quadrupole_coupling_size_MHz": 0.845, "highest_NQR_line_MHz": 0.181}, "La3": {"Vzz_1e21_V_per_m2": 14.6, "asymmetry": 0.0, "isotope": "139La", "quadrupole_coupling_size_MHz": 72.6, "highest_NQR_line_MHz": 15.6}, "In1": {"Vzz_1e21_V_per_m2": 0.79, "asymmetry": 0.0, "Vzz_axis": "along c", "isotope": "115In", "quadrupole_coupling_size_MHz": 14.8, "highest_NQR_line_MHz": 2.46}, "In2": {"Vzz_1e21_V_per_m2": 3.18, "asymmetry": 0.0, "Vzz_axis": "along c (towards a neighbouring Ge)", "isotope": "115In", "quadrupole_coupling_size_MHz": 59.3, "highest_NQR_line_MHz": 9.88}, "Ge": {"Vzz_1e21_V_per_m2": 10.9, "asymmetry": 0.0, "isotope": "73Ge", "quadrupole_coupling_size_MHz": 51.9, "highest_NQR_line_MHz": 8.65}}}, "ground_state": {"method": "r²SCAN", "program": "dft", "energy_above_hull_meV_per_atom": 61, "magnetic_order": "none"}, "notes_on_the_results": {"notes": ["At In1, a coarser mesh of k-points changes the gradient by 13%.", "By Löwdin's projections, In1's p orbital along the axis of Vzz holds 0.71 electrons, and the two across it 0.72 each on average; In2's p orbital along the axis of Vzz holds 0.67 electrons, and the two across it 0.73 each on average. These counts move charge from anions to cations, so they compare only between sites with like neighbours, and to about 0.03 electron. In our tests an imbalance of under 0.2 electron followed the gradient poorly."]}, "run_times": {"this_property": ["r²SCAN single point with electric field gradients, 2 runs (10 atoms): 13 s (676 k-points) and 14 s (1,350 k-points) on 16 vCPUs (AMD EPYC).", "r²SCAN single point (10 atoms, 324 k-points): 31 s on 4 vCPUs (AMD EPYC).", "Together these used 9.3 vCPU-minutes."]}}